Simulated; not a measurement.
{"material": "amorphous Si₀.₇P₀.₃O₂.₁₅ on monolayer WSe₂", "family": "amorphous insulators on monolayer channels", "design": {"channel": "WSe2", "host": "Si", "guest": "P", "share": 0.3, "nitrogen": 0}, "what": "one periodic stack of amorphous Si₀.₇P₀.₃O₂.₁₅ and monolayer WSe₂, with two interfaces", "formula": "W12H8O90P12Se24Si28", "method": "A stack is periodic, with one perfect trigonal prismatic sheet of 12 formula units between the two faces of a film of the insulator. The film was melted and quenched alone by the learned potential PET-MAD, with every mass set to 25 u, and four hydrogens on each face, which extra anions balance (two H₂O in an oxide). Restraints kept it within 21 Å, the anions apart, and each hydrogen on an anion near its face. That potential, with D3's dispersion, laid the sheet on the film and set the stack's height. Then r²SCAN+rVV10 relaxed its atoms for up to about eight steps at Γ, and r²SCAN at one other k-point lined up the sheet and the film's middle by the potentials at their atoms. The insulator's edges are medians over 6 cells of the glass alone, which PET-MAD quenched and r²SCAN relaxed. They are from PBE0 with 1/ε∞ of exact exchange, in one snapshot of PET-MAD's zero-point and 300 K vibrations. The sheet is cut from the 2H crystal, as r²SCAN+rVV10 relaxes that. Its edges are the free sheet's in HSE06, each moved as spin–orbit coupling moves r²SCAN's. The code is our DFT code, but for the crystal, the spin–orbit shifts and the glass's ε∞, which are VASP's. VASP is version 6.6.1, in our patched build r9 for the channel, and its unpatched build for the permittivity. Stacks and cells of the glass are tested by their structures, with limits of our own, and those that fail are left out of the means. A stack fails if its film flew apart in the melt, if its film is polarised, if it holds a molecule of N₂, or if it partly crystallised. A cell of the glass fails for either of the last two reasons, and also counts as partly crystallised if neighbouring cations' bond-order vectors q₆ overlap by over 0.5 on average. One with a bond between two anions is also run in r²SCAN on 2×2×2 k-points, and fails unless it has a gap of at least 0.5 eV there. Any that fail several tests are counted under only one. The method's own check against measurements was made without these tests. A film counts as polarised if its ions' formal charges, such as −2 for O, add up to a dipole of over 15 e Å, or if its potential varies by over 1 eV with depth. That potential is r²SCAN's at the atoms, less the bulk glass's, averaged over each of six layers 3 Å deep, and without the part that the two surfaces share in the median of this design's films. In 1 of the 6 cells of the glass that count, the conduction edge passes over a different number of empty levels in the snapshot than at rest, so its shift with the vibrations is partly a change of level.", "check_against_measurements": {"summary": "This method failed its check, against 20 barriers for holes by photoemission on MoS₂ and WS₂ of one or more layers. A change of insulator was 1.31 eV off (root mean square), where 0.5 was allowed and predicting no change gives 1.28. The values were 1.0 eV off, and the worst, one each of TiO₂ and ZnO, 2.5 eV. Three changes of channel on silica were 0.95 eV off, against 0.57. Six conduction edges by internal photoemission were from 0.4 eV too low to 1.4 eV too high. These figures are from before hydrogen was tethered to the anions in the melt. The channel's gap, which the barrier for electrons subtracts, is unchecked, as are the density, the permittivity and the bonds.", "properties": {}}, "caveats": ["A stack has a gap if r²SCAN gives it over 0.3 eV at its one k-point. The others are averaged in, and the mean is unsound if they are the majority.", "By our own rule, a cell is partly crystallised if its cations' strongest Bragg peak is over half a perfect crystal's. Glassy ones have 0.15 to 0.4 of it, and some lie between.", "The hybrid's gaps of these glasses can miss those of real films by about 2 eV either way. Silica's is 9.9 eV against a measured 8.9 (Afanas'ev and Stesmans, 2000).", "The quick quench leaves defects in some films, such as molecules of water, or silicon with under four anions."], "caution": "Some of these results are doubtful; see the notes after them.", "against_photoemission": "This very pair wasn't compared. In the check's SiO₂ on multilayer WSe₂, the insulator's conduction edge over the channel's valence edge is 0.41 eV below one group's measured value. This design may miss by another amount.", "this_stack": {"electron_barrier_ev": 1.883, "hole_barrier_ev": 5.729, "r2scan_gap_at_one_k_point_ev": 2.302}, "mean_of_all_stacks": {"electron_barrier_ev": 2.208, "hole_barrier_ev": 5.401, "percent_with_a_gap": 100.0}, "stacks_in_the_mean": "3 of 16", "partly_crystallised": false, "strongest_bragg_peak_of_the_cations": 0.21, "closest_pair_across_without_hydrogen": {"atoms": "Se–O", "angstrom": 2.97}, "hydrogens_on_no_anion": 0, "oxygens_with_two_or_more_hydrogens": 2, "silicons_with_under_four_anions": 0, "quench_ps": 13.8, "structure_from_learned_potential": {"lattice_angstrom": [[11.424, 0.0, 0.0], [-5.712, 9.894, 0.0], [0.0, 0.0, 27.59]], "sites_fractional": [["W", 0.1821, 0.6661, 0.0585], ["Se", 0.8485, 0.3323, 0.9991], ["Se", 0.8479, 0.3324, 0.119], ["W", 0.3483, 0.9987, 0.0587], ["Se", 0.0152, 0.6649, 0.998], ["Se", 0.0152, 0.666, 0.1187], ["W", 0.183, 0.1657, 0.0592], ["Se", 0.849, 0.8329, 0.9981], ["Se", 0.8502, 0.832, 0.1179], ["W", 0.3485, 0.4992, 0.0587], ["Se", 0.0165, 0.1653, 0.9999], ["Se", 0.0151, 0.1654, 0.1195], ["W", 0.5148, 0.8324, 0.0587], ["Se", 0.1811, 0.498, 0.9985], ["Se", 0.1817, 0.4996, 0.1191], ["W", 0.5149, 0.3324, 0.0587], ["Se", 0.1829, 0.0003, 0.9982], ["Se", 0.1819, 0.9982, 0.1191], ["W", 0.682, 0.666, 0.0584], ["Se", 0.348, 0.3321, 0.9986], ["Se", 0.3493, 0.3333, 0.1193], ["W", 0.8486, 0.9986, 0.059], ["Se", 0.5149, 0.6658, 0.9983], ["Se", 0.5157, 0.666, 0.1187], ["W", 0.6812, 0.1653, 0.059], ["Se", 0.3487, 0.8325, 0.9982], ["Se", 0.3484, 0.8324, 0.1191], ["W", 0.8486, 0.4993, 0.0588], ["Se", 0.5152, 0.1656, 0.9985], ["Se", 0.5148, 0.1658, 0.1189], ["W", 0.0164, 0.8324, 0.0581], ["Se", 0.6819, 0.4989, 0.9982], ["Se", 0.6819, 0.4997, 0.1187], ["W", 0.0151, 0.3323, 0.0592], ["Se", 0.6826, 0.9995, 0.9987], ["Se", 0.6816, 0.9986, 0.1191], ["Si", 0.6562, 0.3579, 0.5082], ["Si", 0.0328, 0.7798, 0.5859], ["Si", 0.6828, 0.3513, 0.8368], ["O", 0.6931, 0.9569, 0.824], ["Si", 0.2808, 0.6406, 0.6686], ["O", 0.6383, 0.6383, 0.296], ["O", 0.9423, 0.2351, 0.9067], ["O", 0.5255, 0.2387, 0.8317], ["O", 0.8143, 0.0005, 0.4914], ["O", 0.8719, 0.9451, 0.4113], ["O", 0.4549, 0.2183, 0.377], ["P", 0.7964, 0.1104, 0.7036], ["P", 0.424, 0.3335, 0.3619], ["P", 0.1894, 0.4964, 0.5756], ["O", 0.8795, 0.5139, 0.6986], ["O", 0.277, 0.5974, 0.7239], ["O", 0.6721, 0.2229, 0.2353], ["O", 0.2436, 0.7821, 0.7712], ["O", 0.8706, 0.7515, 0.3628], ["O", 0.1572, 0.7776, 0.5605], ["O", 0.9317, 0.916, 0.7436], ["O", 0.6935, 0.9776, 0.7317], ["O", 0.2895, 0.6448, 0.5582], ["Si", 0.9017, 0.0983, 0.6057], ["Si", 0.5456, 0.7858, 0.3872], ["O", 0.8436, 0.4879, 0.219], ["Si", 0.5552, 0.1933, 0.4116], ["O", 0.8225, 0.9057, 0.2946], ["O", 0.9486, 0.0681, 0.8144], ["O", 0.7583, 0.2787, 0.8632], ["O", 0.7165, 0.7767, 0.2147], ["O", 0.1895, 0.8367, 0.4371], ["O", 0.1616, 0.1539, 0.7509], ["O", 0.0461, 0.4677, 0.5583], ["O", 0.805, 0.0504, 0.6534], ["O", 0.4099, 0.8121, 0.3856], ["O", 0.88, 0.7104, 0.2605], ["O", 0.9881, 0.3341, 0.814], ["P", 0.8098, 0.7787, 0.4044], ["O", 0.5634, 0.4687, 0.3766], ["P", 0.3568, 0.193, 0.5214], ["O", 0.2309, 0.5793, 0.8151], ["Si", 0.0321, 0.5267, 0.3487], ["Si", 0.916, 0.3224, 0.8676], ["O", 0.8386, 0.957, 0.5741], ["O", 0.4393, 0.7475, 0.6509], ["P", 0.1009, 0.6748, 0.4407], ["Si", 0.8613, 0.5276, 0.756], ["P", 0.8212, 0.954, 0.8421], ["O", 0.0881, 0.9291, 0.6082], ["Si", 0.3288, 0.9461, 0.4665], ["O", 0.4656, 0.3611, 0.3049], ["O", 0.6017, 0.8987, 0.5445], ["O", 0.6703, 0.1911, 0.3773], ["O", 0.2257, 0.3962, 0.5623], ["O", 0.1896, 0.567, 0.3476], ["Si", 0.4491, 0.1205, 0.7925], ["O", 0.8101, 0.8174, 0.8253], ["O", 0.6594, 0.7315, 0.4027], ["O", 0.3632, 0.8522, 0.5003], ["Si", 0.9057, 0.8008, 0.7837], ["O", 0.7358, 0.475, 0.3058], ["O", 0.7696, 0.2216, 0.7038], ["O", 0.3011, 0.0407, 0.5041], ["Si", 0.5933, 0.9441, 0.7782], ["O", 0.9932, 0.5685, 0.2985], ["O", 0.9143, 0.7444, 0.5471], ["O", 0.4085, 0.1772, 0.7446], ["O", 0.4574, 0.0467, 0.4347], ["O", 0.8135, 0.1039, 0.3296], ["O", 0.6132, 0.8645, 0.3346], ["Si", 0.1943, 0.8876, 0.7815], ["O", 0.8437, 0.7349, 0.4535], ["O", 0.5411, 0.0494, 0.7839], ["Si", 0.8884, 0.3562, 0.5711], ["O", 0.7405, 0.3989, 0.7824], ["O", 0.0118, 0.4891, 0.8753], ["O", 0.7041, 0.7544, 0.5214], ["O", 0.854, 0.1526, 0.4212], ["O", 0.6351, 0.3077, 0.4522], ["O", 0.7048, 0.4823, 0.8668], ["O", 0.6399, 0.9264, 0.4256], ["O", 0.838, 0.9764, 0.8948], ["O", 0.2811, 0.1665, 0.5711], ["Si", 0.302, 0.6498, 0.3892], ["O", 0.208, 0.6255, 0.4384], ["Si", 0.3024, 0.7925, 0.5525], ["O", 0.483, 0.9867, 0.6793], ["O", 0.2917, 0.3102, 0.3751], ["O", 0.2502, 0.7679, 0.6626], ["Si", 0.0004, 0.0755, 0.7577], ["O", 0.6998, 0.5174, 0.5105], ["Si", 0.2585, 0.1095, 0.7206], ["O", 0.8587, 0.4113, 0.621], ["Si", 0.8183, 0.2112, 0.3703], ["O", 0.1796, 0.1831, 0.8981], ["O", 0.0556, 0.1386, 0.6157], ["O", 0.402, 0.901, 0.5936], ["P", 0.7902, 0.0038, 0.4367], ["O", 0.5128, 0.254, 0.5364], ["O", 0.0094, 0.6235, 0.4821], ["O", 0.306, 0.0058, 0.8158], ["O", 0.0482, 0.8313, 0.8075], ["P", 0.4066, 0.8702, 0.6482], ["O", 0.9736, 0.664, 0.6283], ["O", 0.8321, 0.6523, 0.7619], ["Si", 0.3113, 0.6893, 0.7728], ["O", 0.9393, 0.1505, 0.7259], ["Si", 0.1695, 0.0922, 0.6139], ["O", 0.7168, 0.5242, 0.6357], ["O", 0.8843, 0.2137, 0.5789], ["O", 0.0229, 0.6235, 0.3912], ["O", 0.4262, 0.6193, 0.3904], ["O", 0.7783, 0.341, 0.5314], ["O", 0.6775, 0.9884, 0.2544], ["Si", 0.7685, 0.7571, 0.267], ["O", 0.2547, 0.139, 0.6639], ["P", 0.7266, 0.9666, 0.3012], ["O", 0.0032, 0.5607, 0.781], ["Si", 0.612, 0.4983, 0.3191], ["O", 0.1881, 0.5145, 0.6338], ["O", 0.1892, 0.9476, 0.7289], ["P", 0.7244, 0.8946, 0.5355], ["O", 0.34, 0.2756, 0.4852], ["Si", 0.8661, 0.5626, 0.2704], ["P", 0.844, 0.5281, 0.6449], ["Si", 0.0673, 0.5, 0.819], ["O", 0.9332, 0.3645, 0.3606], ["Si", 0.7934, 0.6787, 0.5089], ["O", 0.473, 0.7874, 0.7789], ["H", 0.6905, 0.8457, 0.2147], ["H", 0.6743, 0.1393, 0.2406], ["H", 0.791, 0.3887, 0.2213], ["H", 0.6081, 0.2214, 0.2583], ["H", 0.8945, 0.1346, 0.9049], ["H", 0.1237, 0.092, 0.8868], ["H", 0.1218, 0.222, 0.8954], ["H", 0.6961, 0.4765, 0.9016]]}, "structure_after_r2scan": {"lattice_angstrom": [[11.424, 0.0, 0.0], [-5.712, 9.894, 0.0], [0.0, 0.0, 27.59]], "sites_fractional": [["W", 0.2124, 0.6834, 0.0558], ["Se", 0.8789, 0.3513, 0.9962], ["Se", 0.8796, 0.3504, 0.1166], ["W", 0.3796, 0.0171, 0.0558], ["Se", 0.0458, 0.6835, 0.9953], ["Se", 0.0467, 0.6842, 0.1167], ["W", 0.2136, 0.1836, 0.0563], ["Se", 0.88, 0.8506, 0.9952], ["Se", 0.8804, 0.8502, 0.116], ["W", 0.3791, 0.5167, 0.0555], ["Se", 0.0476, 0.1832, 0.9963], ["Se", 0.046, 0.1833, 0.1166], ["W", 0.5455, 0.85, 0.0557], ["Se", 0.2121, 0.5164, 0.9951], ["Se", 0.2128, 0.5169, 0.1163], ["W", 0.5457, 0.3502, 0.0559], ["Se", 0.2132, 0.0175, 0.9953], ["Se", 0.213, 0.0164, 0.1166], ["W", 0.7127, 0.6844, 0.0556], ["Se", 0.3793, 0.3498, 0.9952], ["Se", 0.3799, 0.351, 0.1166], ["W", 0.8794, 0.0166, 0.0559], ["Se", 0.5458, 0.6839, 0.9949], ["Se", 0.5452, 0.6831, 0.1159], ["W", 0.7122, 0.1838, 0.0563], ["Se", 0.3789, 0.8501, 0.9952], ["Se", 0.3791, 0.8501, 0.1163], ["W", 0.8796, 0.5178, 0.0564], ["Se", 0.5464, 0.1839, 0.9953], ["Se", 0.5454, 0.1837, 0.1166], ["W", 0.0465, 0.8503, 0.0558], ["Se", 0.7129, 0.517, 0.9956], ["Se", 0.7121, 0.5181, 0.1163], ["W", 0.0461, 0.3501, 0.056], ["Se", 0.7124, 0.0176, 0.9958], ["Se", 0.7122, 0.0161, 0.1166], ["Si", 0.6453, 0.3543, 0.5089], ["Si", 0.023, 0.7757, 0.5872], ["Si", 0.6731, 0.3419, 0.8377], ["O", 0.6755, 0.9452, 0.8241], ["Si", 0.2704, 0.633, 0.6682], ["O", 0.6386, 0.6392, 0.2968], ["O", 0.9367, 0.2249, 0.9045], ["O", 0.5148, 0.2306, 0.8328], ["O", 0.8073, 0.997, 0.493], ["O", 0.8667, 0.9437, 0.4129], ["O", 0.4501, 0.2175, 0.3768], ["P", 0.7853, 0.1057, 0.7043], ["P", 0.4222, 0.3349, 0.3618], ["P", 0.1788, 0.4917, 0.5745], ["O", 0.8644, 0.5083, 0.6992], ["O", 0.2629, 0.5885, 0.7233], ["O", 0.6754, 0.225, 0.2623], ["O", 0.2305, 0.7755, 0.7689], ["O", 0.8723, 0.7533, 0.3655], ["O", 0.1475, 0.7748, 0.5611], ["O", 0.9203, 0.9108, 0.7443], ["O", 0.682, 0.9726, 0.7318], ["O", 0.2779, 0.6404, 0.5573], ["Si", 0.8917, 0.0944, 0.6067], ["Si", 0.5412, 0.783, 0.3881], ["O", 0.8364, 0.4824, 0.2208], ["Si", 0.5476, 0.1903, 0.4118], ["O", 0.8196, 0.9028, 0.2962], ["O", 0.9288, 0.0615, 0.8143], ["O", 0.7485, 0.267, 0.862], ["O", 0.7218, 0.7752, 0.2141], ["O", 0.1807, 0.8333, 0.4375], ["O", 0.1483, 0.1485, 0.7514], ["O", 0.0347, 0.4644, 0.5587], ["O", 0.7942, 0.0463, 0.6539], ["O", 0.4045, 0.8089, 0.3857], ["O", 0.8807, 0.7092, 0.2626], ["O", 0.9777, 0.3277, 0.8125], ["P", 0.8065, 0.7782, 0.4059], ["O", 0.5608, 0.4689, 0.3776], ["P", 0.3463, 0.1895, 0.5221], ["O", 0.2183, 0.5745, 0.8147], ["Si", 0.0276, 0.5216, 0.3496], ["Si", 0.9067, 0.3121, 0.8672], ["O", 0.829, 0.9529, 0.5753], ["O", 0.429, 0.7419, 0.6513], ["P", 0.0944, 0.6713, 0.4415], ["Si", 0.8475, 0.5208, 0.757], ["P", 0.8054, 0.9457, 0.8426], ["O", 0.078, 0.9254, 0.6091], ["Si", 0.3197, 0.9437, 0.4666], ["O", 0.4653, 0.3634, 0.3055], ["O", 0.593, 0.8962, 0.5452], ["O", 0.6642, 0.1866, 0.3794], ["O", 0.2132, 0.3913, 0.5594], ["O", 0.1851, 0.5611, 0.35], ["Si", 0.4371, 0.1136, 0.7936], ["O", 0.7961, 0.8103, 0.825], ["O", 0.656, 0.7289, 0.4036], ["O", 0.3545, 0.8507, 0.5008], ["Si", 0.8931, 0.7946, 0.7842], ["O", 0.7375, 0.4782, 0.3093], ["O", 0.7583, 0.2168, 0.7039], ["O", 0.2912, 0.0381, 0.5042], ["Si", 0.5801, 0.9369, 0.7781], ["O", 0.9918, 0.5654, 0.2995], ["O", 0.9037, 0.7391, 0.5486], ["O", 0.3959, 0.1711, 0.7458], ["O", 0.4481, 0.0437, 0.4348], ["O", 0.8084, 0.0976, 0.3322], ["O", 0.609, 0.8598, 0.3359], ["Si", 0.1816, 0.8804, 0.7816], ["O", 0.8379, 0.7344, 0.4557], ["O", 0.5289, 0.043, 0.7834], ["Si", 0.8776, 0.3519, 0.5719], ["O", 0.7273, 0.3906, 0.7826], ["O", 0.9995, 0.479, 0.8751], ["O", 0.694, 0.7506, 0.5229], ["O", 0.847, 0.1504, 0.4231], ["O", 0.6247, 0.3038, 0.4531], ["O", 0.6991, 0.4746, 0.867], ["O", 0.6335, 0.9221, 0.4273], ["O", 0.8206, 0.9661, 0.8951], ["O", 0.2702, 0.1616, 0.5718], ["Si", 0.2976, 0.6469, 0.3911], ["O", 0.2037, 0.625, 0.4401], ["Si", 0.2923, 0.7892, 0.5526], ["O", 0.4693, 0.9799, 0.6797], ["O", 0.29, 0.3125, 0.375], ["O", 0.2382, 0.7594, 0.6618], ["Si", 0.9871, 0.0699, 0.7591], ["O", 0.6889, 0.5137, 0.5111], ["Si", 0.246, 0.1046, 0.722], ["O", 0.8504, 0.4072, 0.622], ["Si", 0.8119, 0.2068, 0.3711], ["O", 0.1708, 0.1532, 0.8727], ["O", 0.0459, 0.1353, 0.6166], ["O", 0.3923, 0.8956, 0.5939], ["P", 0.784, 0.0014, 0.4381], ["O", 0.5018, 0.2502, 0.5371], ["O", 0.0036, 0.6207, 0.483], ["O", 0.2946, 0.9963, 0.816], ["O", 0.0354, 0.8226, 0.8074], ["P", 0.3949, 0.8632, 0.6485], ["O", 0.9651, 0.6598, 0.6295], ["O", 0.8182, 0.6457, 0.7623], ["Si", 0.2976, 0.6823, 0.772], ["O", 0.9281, 0.1454, 0.726], ["Si", 0.1597, 0.0886, 0.615], ["O", 0.7082, 0.5205, 0.6336], ["O", 0.8741, 0.2096, 0.5795], ["O", 0.0174, 0.6181, 0.3922], ["O", 0.4219, 0.617, 0.3943], ["O", 0.7672, 0.3373, 0.5324], ["O", 0.6733, 0.984, 0.2559], ["Si", 0.7695, 0.7567, 0.2669], ["O", 0.2443, 0.1353, 0.6649], ["P", 0.7226, 0.962, 0.3022], ["O", 0.9903, 0.5546, 0.7812], ["Si", 0.6122, 0.4999, 0.3202], ["O", 0.1806, 0.5076, 0.6326], ["O", 0.1764, 0.9425, 0.7292], ["P", 0.7154, 0.8914, 0.5365], ["O", 0.3296, 0.273, 0.4862], ["Si", 0.864, 0.56, 0.2716], ["P", 0.834, 0.5239, 0.6454], ["Si", 0.0546, 0.4926, 0.819], ["O", 0.9277, 0.3601, 0.362], ["Si", 0.7834, 0.6753, 0.5102], ["O", 0.4595, 0.7804, 0.7766], ["H", 0.695, 0.8429, 0.2111], ["H", 0.6685, 0.1397, 0.2529], ["H", 0.7868, 0.3839, 0.2237], ["H", 0.5841, 0.2054, 0.2677], ["H", 0.8831, 0.1247, 0.9051], ["H", 0.2143, 0.1434, 0.9011], ["H", 0.0976, 0.1642, 0.8853], ["H", 0.6933, 0.4744, 0.902]]}, "definitions": "The barrier for holes is the channel's valence edge less the insulator's, and that for electrons is the insulator's conduction edge less the channel's. By our own rule, the glass's valence edge passes over one filled level for every 20 anions, which in oxides usually puts it 0.2 to 0.7 eV under the highest, and with nitrogen can put it further. Its conduction edge passes over up to as many empty levels that are spread over fewer than ten atoms.", "notes_on_the_results": {"caveats": ["The barriers rest on the dipoles of the film's faces, which the potential and the assumed amount of hydrogen set, and the standard errors leave that out. The potential feels no long-range field, and nothing keeps a film unpolarised. So a stack's barriers are for the film's middle, between faces whose own can differ by up to 1 eV in the stacks that count. An insulator that is grown on a sheet may meet it quite differently, and its screening of the sheet's gap isn't included."]}, "run_times": ["r²SCAN and HSE06 on the channel in our DFT code, 2 runs (3 to 12 atoms): 24 to 45 s each on 16 vCPUs (AMD EPYC, Intel Xeon).", "melt, quench and vibrations of the glass with PET-MAD, 6 runs (107 atoms): 1,689 to 2,292 s each on 4 vCPUs (AMD EPYC).", "r²SCAN relaxation of the glass in our DFT code, 6 runs (107 atoms): 137 to 376 s each on 16 vCPUs (AMD EPYC).", "levels of the glass in our DFT code, once with HSE06 and twice with dielectric-dependent PBE0, 6 runs (107 atoms): 205 to 397 s each on 16 vCPUs (AMD EPYC, Intel Xeon).", "melt and quench of the film with PET-MAD, 16 runs (138 atoms): 915 to 2,946 s each on 4 vCPUs (AMD EPYC, Intel Xeon).", "relaxation of the sheet on the film with PET-MAD and D3, 16 runs (174 atoms): 350 to 771 s each on 4 vCPUs (AMD EPYC).", "r²SCAN+rVV10 relaxation of the stack in our DFT code, 16 runs (174 atoms): 78 to 376 s each on 16 vCPUs (AMD EPYC, Intel Xeon)."]}